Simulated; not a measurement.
{"formula": "CaAu2O4", "space_group": "I4_1/a", "property": "band gap", "method": {"name": "HSE06, without phonons or spin–orbit coupling, but for the values that name the coupling", "program": "dft", "known_error": "In our one test on a compound with trivalent Cu, Ag or Au, the mixed-valent AgO, HSE06's gap was a few tenths of an eV narrower than the measured one, though it often overstates other metals' gaps between d levels."}, "notes": ["If this gap lies between the filled and the empty d levels of Au, excitations within that shell can absorb light far below it.", "The change that spin–orbit coupling makes to the gap is from HSE06 made self-consistent with it.", "The remaining notes are on the crystal's structure and ground state.", "The measured crystal that matches it was made under high pressure, and may be only metastable at normal pressure."], "values": {"band_gap_eV": 3.35, "gap_type": "direct", "valence_top_at": "Γ", "conduction_bottom_at": "Γ", "least_direct_gap_eV": 3.35, "band_gap_with_spin_orbit_eV": 3.18, "least_direct_gap_with_spin_orbit_eV": 3.18}, "structure": {"origin_choice": 2, "cell": {"a": 6.012, "c": 10.069}, "sites": [["Ca", "4a", 0, 0.25, 0.125], ["Au", "8d", 0, 0, 0.5], ["O", "16f", 0.1564, 0.0445, 0.3256]], "relaxed_in": "r²SCAN", "starting_structure": "a measured one from the Crystallography Open Database"}, "ground_state": {"method": "r²SCAN", "program": "dft", "energy_above_hull_meV_per_atom": 0, "band_gap_eV": 2.04, "band_gap_with_spin_orbit_eV": 1.89, "magnetic_order": "none"}, "notes_on_the_results": {"notes": ["In hindsight, the test on AgO probably shows no error of HSE06's."]}, "run_times": {"this_property": ["HSE06 single point with band energies (14 atoms, 4×4×4 k-mesh, bands at 1 k-point): 28 s on 16 vCPUs (AMD EPYC).", "HSE06 single point (14 atoms, 3×3×3 k-mesh): 11 s on 16 vCPUs (AMD EPYC).", "HSE06+SOC single point (14 atoms, 3×3×3 k-mesh): 2.2 min on 16 vCPUs (AMD EPYC).", "Together these used 46 vCPU-minutes."]}}